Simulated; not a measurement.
{"formula": "CdRhIO6", "space_group": "P-31c", "property": "Bader charges", "method": {"name": "r²SCAN, with Bader's analysis of the density", "program": "our DFT code", "known_error": "In our tests on over 100 crystals, our DFT code's and VASP's mean charges of an element differed by 0.01 e in the median, and by about 0.3 e at most, in perchlorates, where our DFT code's match a calculation with all the electrons."}, "notes": ["A Bader charge is not an oxidation state: in a salt it's usually smaller, and in an alloy it also counts how the atoms share the space.", "Our own script averages the atoms' charges, and gives any maximum of the density on a bond between two like atoms of a non-metal or metalloid to those atoms.", "The values leave out spin–orbit coupling.", "The remaining notes are on the crystal's structure and ground state.", "The gap of an oxide of Zn, Cd, In or tetravalent Sn in r²SCAN is often half the real one."], "values": {"mean_charges_e": {"Cd": 1.46, "Rh": 1.46, "I": 3.44, "O": -1.06}, "mean_basin_volumes_Å3": {"Cd": 14.5, "Rh": 11.8, "I": 9.1, "O": 12.7}}, "structure": {"cell": {"a": 5.179, "c": 9.608}, "sites": [["Cd", "2b", 0, 0, 0], ["Rh", "2c", "1/3", "2/3", 0.25], ["I", "2d", "2/3", "1/3", 0.25], ["O", "12i", 0.015, 0.3704, 0.6396]], "relaxed_in": "r²SCAN", "starting_structure": "a calculated one from the Alexandria database"}, "ground_state": {"method": "r²SCAN", "program": "our DFT code", "energy_above_hull_meV_per_atom": 6, "magnetic_order": "none"}, "run_times": {"this_property": ["Our DFT code, r²SCAN single point with Bader charges (18 atoms, 196 k-points): 17 s on 4 vCPUs (Intel Xeon)."]}}